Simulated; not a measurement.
{"formula": "C6HN2OS4", "space_group": "Fdd2", "property": "plasma frequency and Fermi velocity", "method": {"name": "r²SCAN+rVV10", "program": "The DFT code and BoltzTraP2 26.3.1", "known_error": "In our tests on 28 metals, its plasma frequencies missed the measured ones by 13% in the median and were mostly too high, most of all in the magnets Fe and FeSn, at 1.7 and 2.6 times the measured."}, "notes": ["BoltzTraP2 interpolated the bands from 157 irreducible k-points. The sums over the Fermi surface are at 300 K, without spin–orbit coupling. The plasma frequency is Drude's, unscreened. All electrons are taken to have one mean free path λ, which isn't calculated. Correlations that make electrons heavier are left out.", "These are the figures of the magnetic order that is given, and can change much with that order.", "The remaining notes are on the crystal's structure and ground state.", "Without a U, r²SCAN+rVV10 can turn an insulating salt or complex with moments into a metal.", "r²SCAN+rVV10 can give a metal moments that are too large, or that the real one lacks, and can choose the wrong order."], "caution": "The crystal's structure or ground state is in some doubt; see the notes after the results.", "values": {"plasma_frequency_eV": 0.64, "rms_fermi_velocity_1e5_m_per_s": 0.82, "resistivity_times_mean_free_path_1e-16_ohm_m2": 104, "lowest_plasma_frequency_eV": 0.32, "highest_plasma_frequency_eV": 0.9, "resistivity_times_mean_free_path_along_best_axis_1e-16_ohm_m2": 56.0, "resistivity_times_mean_free_path_along_worst_axis_1e-16_ohm_m2": 331, "spin_polarisation_of_current_percent": 100}, "structure": {"cell": {"a": 26.401, "b": 29.541, "c": 3.865}, "sites": [["C", "16b", 0.0337, 0.1853, 0], ["C", "16b", 0.0522, 0.2283, 0.0763], ["C", "16b", 0.0619, 0.1525, 0.8059], ["C", "16b", 0.1006, 0.2392, 0.9602], ["C", "16b", 0.1117, 0.1635, 0.6646], ["C", "16b", 0.1191, 0.4581, 0.0133], ["H", "16b", 0.0301, 0.252, 0.2269], ["O", "16b", 0.1144, 0.3876, 0.7192], ["N", "16b", 0.0407, 0.1122, 0.7537], ["N", "16b", 0.0732, 0.4713, 0.915], ["S", "16b", 0.015, 0.3963, 0.4159], ["S", "16b", 0.0255, 0.3324, 0.6323], ["S", "16b", 0.0569, 0.0218, 0.5219], ["S", "16b", 0.1218, 0.0409, 0.7885]], "relaxed_in": "r²SCAN+rVV10", "starting_structure": "a measured one from the Crystallography Open Database"}, "ground_state": {"method": "r²SCAN+rVV10", "program": "dft", "energy_above_hull_meV_per_atom": 340, "magnetic_order": "ferromagnetic", "kind_of_order_is_decided_in_this_method": false}, "notes_on_the_results": {"notes": ["The plasma frequency is 0.90 eV along c, 0.57 along a and 0.32 along b, with a root mean square of 0.64.", "The resistivity times λ is 56.0 × 10⁻¹⁶ Ω m² along c, 127 along a and 331 along b, with a harmonic mean of 104.", "The mean plasma frequency is 0.64 eV for the majority spin and 0.01 eV for the minority spin, which add in squares. In these sums the two spins have 0.32 and 0.00 states per eV and atom. With one relaxation time, the current's spin polarisation is 100%, in favour of the majority spin.", "The remaining notes are on the crystal's structure and ground state.", "Its volume ends 14% smaller than in the measured structure from which it began. The calculation leaves out thermal and zero-point expansion.", "The magnetic order is undecided, since a rougher run with opposed spins, which are slight within the atomic spheres, ended near or below parallel spins and wasn't followed up.", "The ground state's Fermi level lies about 0.4 eV above a gap of about 0.8 eV, with 4 electrons between them for every 56 atoms."]}, "run_times": {"this_property": ["r²SCAN+rVV10 single point with band energies, 5 runs (56 atoms, 135 k-points, spin-polarised): from 74 s (bands at 30 k-points) to 6.5 min (bands at 320 k-points) on 16 vCPUs, summing to 23 min.", "BoltzTraP2, band interpolation and Boltzmann transport, 3 runs (56 atoms, 16 bands): from 2 s (70 irreducible k-points) to 4 s (30 irreducible k-points) on 4 vCPUs (AMD EPYC), summing to 9 s.", "Together these used 6.1 vCPU-hours."]}}